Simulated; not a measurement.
{"formula": "ZnO", "space_group": "P3m1", "property": "large polarons", "method": {"name": "r²SCAN, by Fröhlich's model and Feynman's solution of it, from the band masses, the Born charges and the vibrations at Γ", "program": "dft", "known_error": "In our tests on six simple semiconductors and halides, the electrons' coupling lay within 20% of the value that follows from measurements in five (listed by Devreese, arXiv:cond-mat/0004497) and was half of it in CuCl (whose measured phonon we took from memory), and holes, edges of d or f bands and compounds of Pb, Bi or Po weren't tested."}, "notes": ["Masses are in electron masses, at the polar phonons' energy from each band edge, and α is the Fröhlich coupling. The model leaves out short-range forces, which can trap a carrier whatever its α.", "The remaining notes are on the crystal's structure and ground state.", "The gap of an oxide of Zn, Cd, In or tetravalent Sn in r²SCAN is often half the real one."], "caution": "Some of these results are doubtful; see the notes after them.", "values": {"electron_frohlich_coupling": 0.709, "electron_polaron_binding_meV": 50, "electron_polaron_mass_m_e": 0.23, "hole_frohlich_coupling": 2.14, "hole_polaron_binding_meV": 153, "hole_polaron_mass_m_e": 3.2, "mean_longitudinal_polar_phonon_meV": 69}, "structure": {"cell": {"a": 3.225, "c": 13.102}, "sites": [["Zn", "1a", 0, 0, 0], ["Zn", "1a", 0, 0, 0.3995], ["Zn", "1b", "1/3", "2/3", 0.1998], ["Zn", "1b", "1/3", "2/3", 0.5996], ["Zn", "1c", "2/3", "1/3", 0.7998], ["O", "1a", 0, 0, 0.2491], ["O", "1a", 0, 0, 0.8492], ["O", "1b", "1/3", "2/3", 0.0494], ["O", "1b", "1/3", "2/3", 0.4488], ["O", "1c", "2/3", "1/3", 0.649]], "relaxed_in": "r²SCAN", "starting_structure": "a calculated one from the Open Quantum Materials Database"}, "ground_state": {"method": "r²SCAN", "program": "dft", "energy_above_hull_meV_per_atom": 6, "magnetic_order": "none"}, "notes_on_the_results": {"notes": ["ε∞ is 4.46 and ε₀ is 9.20, and 1/ε∞ − 1/ε₀, as a mean over directions, is 0.116. The longitudinal polar modes that screen most lie at about 69 meV.", "Electrons, at Γ: the conductivity mass is 0.20, and α uses ⟨√m⟩² = 0.19. Summed over the polar modes, α is 0.71, and with a mean phonon of 69 meV the length √(ħ/2mω) is 16.9 Å. The polaron is bound by 49.7 meV, and its mass is 0.23.", "Holes, at Γ: the conductivity mass is 2.1, and α uses ⟨√m⟩² = 1.7, over 3 bands. Summed over the polar modes, α is 2.14, and with a mean phonon of 69 meV the length √(ħ/2mω) is 5.6 Å. The polaron is bound by 153 meV, and its mass is 3.2. The bands' mixing, which is left out, would make the polaron heavier. By direction and band, the masses run from about 0.20 to 4.2 or more, so one mass stands for them only roughly. So heavy a carrier, with so short a length, may really be a small polaron, which this model doesn't describe.", "Each band within 0.12 eV of an edge is calculated out to 0.4 Å⁻¹ from it, and interpolated smoothly between the calculated directions. The conductivity mass is from the carriers' mean squared speed in those bands, by Boltzmann's weights. Their kT is set to two fifths of the phonons' energy, so that a parabolic band's current would be carried at that energy.", "For the coupling and the range of masses, a band is taken as a parabola in each direction, which understates α and the polaron's mass where it flattens further out. Where it doesn't reach the phonons' energy, the parabola is fitted where it comes nearest to that, and is rough. In the coupling, a split-off band counts by its Boltzmann factor at 300 K, or is left out if it's over 0.04 eV away and flat in some direction. A polaron's mass is the conductivity mass times the factor that Feynman's whole solution gives for the ellipsoid that best fits its band.", "With so narrow a calculated gap, ε∞ and a light band's mass can be far off, and the polarons' values with them.", "The remaining notes are on the crystal's structure and ground state.", "The crystal lies 6 meV per atom above another structure of this formula, a measured one (COD 2300450) in space group P6_3mc."]}, "run_times": {"this_property": ["r²SCAN DFPT Γ-point phonons, permittivity and Born charges with their ground state (10 atoms, 225 k-points, 441-point k-mesh for the density and further k-points of its own for the field's response): 90 s on 16 vCPUs (AMD EPYC).", "r²SCAN single point with band energies (10 atoms, 98 k-points, bands at 56 k-points): 15 s on 4 vCPUs (AMD EPYC).", "Together these used 25 vCPU-minutes."]}}